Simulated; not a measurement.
{"formula": "CdZnS2", "space_group": "Pmc2_1", "property": "point defect", "of": {"defect": "Li on Zn's site"}, "method": {"name": "r²SCAN supercell at one k-point, searched from several starting structures in PBEsol, corrected for its size, and set against HSE06's band edges", "program": "VASP 6.6.1, with our DFT code for the band edges and the permittivity, and pydefect 0.10.1 for the correction", "known_error": "Twenty-four acceptors' levels were 0.26 eV from measured ones on average, and mostly too deep, and localised holes were up to 0.8 eV too deep; formation energies were 0.5 eV off for Schottky and Frenkel pairs, nearly all in halides, and a like calculation of neutral oxygen vacancies was 0.8 eV off."}, "notes": ["Charges from +1 to −1 were calculated, in a supercell of 48 atoms whose images lie 9.5 Å apart. There, at one mean-value k-point, away from Γ, VASP relaxed ten defect structures with PBEsol, and then, with r²SCAN, the best at each charge that the defect held. A relaxation stops, often at its first step in the second functional, once it is predicted to gain under 4 meV more in the first or 8 meV in the second, and that gain is counted. One that runs out of steps may have up to 50 meV left. The size correction (after Kumagai and Oba) uses a static permittivity of 8.6 to 9.1 by axis.", "The remaining notes are on the crystal's structure and ground state.", "The gap in r²SCAN is typically 20 to 30% too narrow, by our tests."], "caution": "Some of these results are doubtful; see the notes after them.", "structure": {"cell": {"a": 3.951, "b": 6.937, "c": 6.516}, "sites": [["Cd", "2a", 0, 0.1718, 0], ["Zn", "2b", 0.5, 0.338, 0.4961], ["S", "2a", 0, 0.1803, 0.3903], ["S", "2b", 0.5, 0.3533, 0.8548]], "relaxed_in": "r²SCAN", "starting_structure": "a calculated one from the Alexandria database"}, "values": {"host_band_gap_eV": 2.62, "stable_charges": [1, 0, -1], "transition_levels": [{"charges": "+1/0", "above_valence_band_eV": 0.04, "below_conduction_band_eV": 2.57}, {"charges": "0/-1", "above_valence_band_eV": 0.13, "below_conduction_band_eV": 2.49}], "formation_energy_with_fermi_level_at_valence_band_top_eV": {"+1": 1.25, "0": 1.29, "-1": 1.42}, "formation_energy_with_fermi_level_in_mid_gap_eV": 0.11, "growth_for_these_energies": {"favours_the_defect": "most", "chemical_potentials_from_elements_at_0_K_eV": {"Li": -2.27, "Zn": -1.96}, "in_equilibrium_with": ["the phases into which the crystal would decompose, in its place", "elemental S", "solid ZnS from the Materials Project", "solid Li₂S from the Materials Project"]}, "unpaired_electrons": {"+1": 0, "0": 1, "-1": 0}}, "ground_state": {"method": "r²SCAN", "program": "our DFT code", "energy_above_hull_meV_per_atom": 13, "magnetic_order": "none"}, "notes_on_the_results": {"notes": ["Aligned by the mean electrostatic potential, HSE06's valence-band top lies 0.42 eV below r²SCAN's, and its conduction-band bottom 0.20 eV above r²SCAN's, whose gap is 2.00 eV with the supercell's settings. Unless it is said below, a deep level stays put while those edges move, so its depth changes by that edge's shift.", "At the level (0/−1) the hole is localised on a single S (one with 2 Cd, 1 Li and 1 Zn neighbours), though it is at the point of spreading. Its energy is taken from the orbital that it empties, in the distorted cell with that orbital filled, since r²SCAN would spread it out, and moves with the valence-band top from r²SCAN to HSE06. In our tests holes that spread this far over their neighbours came out 0.2 to 0.3 eV too deep in a cell of the usual size. So this acceptor may really be shallow.", "At a charge of −1, it has 4 S at 2.41 Å, where Zn had 4 S at 2.33 to 2.36 Å. At a charge of +1, it has 4 S at 2.28 to 2.52 Å, where Zn had 4 S at 2.33 to 2.36 Å, and lies 0.7 Å off the site, and one S atom has moved 1.4 Å off its site, and two S have formed a bond of 2.12 Å. At a charge of 0 the defect has the localised hole. 51% of its orbital is on one S. The S's bond to Zn, of 2.29 Å, lengthens by 0.16 Å, its bond to Li, of 2.39 Å, lengthens by 0.25 Å, and its 2 bonds to Cd, of 2.49 Å, lengthen by between 0.14 and 0.24 Å.", "These energies put the crystal 13 meV per atom above its competing phases of other formulas, which is within the functional's error, so it is taken as level with them, which narrows the chemical potentials' range or fixes them.", "These further numbers aren't settled. The distortion that traps the hole costs 0.68 eV, so that its light would peak at 1.81 eV.", "With the Fermi level less than 1.20 eV below the conduction-band bottom its energy is below zero, so it would form until it had pushed the Fermi level back.", "The level (+1/0) lies so near the valence-band top that the charge +1 may not be stable. The charge 0 is stable by only 0.04 eV, which is within this method's error, so it may not be stable at all. This Li has no valence electron left to give once the defect's charge is −1, so at +1 the further holes are on the host's atoms. Only the nearest neighbours are listed, so longer bonds may be left out. HSE06 often makes so wide a gap too narrow, by a few tenths of an eV or, in the widest, by over 2 eV, so levels may lie further from one edge or both than is given, and one just inside the true gap may be missed. The edges' error also passes into the formation energies of charged states, and of those with a shallow or localised carrier.", "Another form of this crystal is 5 meV per atom lower, so this one may be unstable to a distortion that this supercell can't hold."]}, "run_times": {"this_property": ["Our DFT code, r²SCAN single point (8 atoms, 54 k-points): 10 s on 4 vCPUs (AMD EPYC).", "Our DFT code, HSE06 single point (8 atoms, 54 k-points): 39 s on 16 vCPUs (AMD EPYC).", "Our DFT code, r²SCAN single point with band energies (8 atoms, 108 k-points, bands at 4 k-points): 12 s on 4 vCPUs (AMD EPYC).", "Our DFT code, r²SCAN DFPT Γ-point phonons, permittivity and Born charges with their ground state (8 atoms, 90 k-points, further k-points of its own for the field's response): 36 s on 16 vCPUs (AMD EPYC).", "pydefect, finite-size charge corrections, 16 runs: 2 to 3 s each on 4 vCPUs (Intel Xeon), summing to 36 s.", "Its runs, timed or not, include those on the perfect crystal, and any on an element, but not those behind its hull of competing phases."]}}